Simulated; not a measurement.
{"formula": "Y2Mg2Cu3", "space_group": "C2/m", "property": "orbital make-up of the electronic states", "method": {"name": "r²SCAN, with Löwdin's projections of the states", "program": "our DFT code", "known_error": "In our tests on 61 crystals, our DFT code and VASP agreed within 0.05 eV on a centre and 1 point on a share nine times in ten, but another choice of orbitals often changes a share by 10 to 60% of itself, and typically moves a centre by 0.1 eV, or by 0.3 for an early metal's d and 0.7 for a metal's p."}, "notes": ["Our DFT code projects the states on free atoms' orbitals, made orthogonal by Löwdin's method, and our own script averages over energy, so counts and shares are approximate.", "A shell's centre is the mean energy of the middle 80% of its filled states, over all its element's atoms, and its marks are the means around their 10% and 90% points. Its count includes its share of the bonds, so a formally empty shell has one too.", "Energies are from the Fermi level, and states are counted down to −12 eV, or −17 for Y 4d. A shell may have gaps between its marks, so its centre is a mean and needn't be a level. Weight in a distant band can pull a mark far out, and the centre too.", "Densities of states are of both spins, and are converged to about 5%, except beside narrow peaks and in dips. Those at the Fermi level are averaged over about 0.1 eV, so beside a steep edge they take in its tail.", "The rest of the states lies in shells that aren't named, such as most elements' outer s, or in no orbital, as between the atoms. Most metals' empty p shells aren't projected on, so their neighbours' counts and shares take in part of that weight.", "The d shell of Y is wide enough to take in part of the neighbours' states, so its weight in the filled states and at the Fermi level can be too high."], "structure": {"cell": {"a": 14.318, "b": 4.441, "c": 11.42, "beta": 128.56}, "sites": [["Y", "4i", 0.0551, 0, 0.3909], ["Y", "4i", 0.3022, 0, 0.2291], ["Mg", "4i", 0.3315, 0, 0.7138], ["Mg", "4i", 0.4098, 0, 0.0359], ["Cu", "4i", 0.0556, 0, 0.1326], ["Cu", "4i", 0.1754, 0, 0.913], ["Cu", "4i", 0.2698, 0, 0.4478]], "relaxed_in": "r²SCAN", "starting_structure": "a calculated one from the Alexandria database"}, "values": {"filled_shells": {"Y 4d": {"electrons_per_atom": 2.4, "centre_eV": -1.64, "lower_mark_eV": -4.1, "upper_mark_eV": -0.2}, "Cu 3d": {"electrons_per_atom": 9.8, "centre_eV": -3.24, "lower_mark_eV": -3.8, "upper_mark_eV": -2.6}}, "states_at_the_fermi_level_per_eV_per_atom": 0.5, "mean_states_per_eV_per_atom_in_ranges_from_the_fermi_level": {"−1.5 to 0 eV": 0.53, "−0.3 to 0 eV": 0.6, "0 to 0.3 eV": 0.53, "0 to 1.5 eV": 0.57}, "shares_at_the_fermi_level_percent": {"Y 4d": 58, "Cu 3d": 6, "the rest": 35}, "states_at_the_fermi_level_per_eV_per_atom_of_its_element": {"Y 4d": 1.02, "Cu 3d": 0.075}}, "ground_state": {"method": "r²SCAN", "program": "our DFT code", "energy_above_hull_meV_per_atom": 95, "magnetic_order": "none"}, "notes_on_the_results": {"notes": ["Within 1.5 eV of the Fermi level the density of states, per eV and atom and averaged over about 0.1 eV, is highest (0.73) at −0.30 eV. Within 1.5 eV of the Fermi level it is lowest (0.35) at the lower end of that range."]}, "run_times": {"this_property": ["Our DFT code, r²SCAN single point with density of states (14 atoms, 9×9×9 k-mesh, 16×16×16 k-mesh for the density of states): 14 min on 16 vCPUs (Intel Xeon)."]}}